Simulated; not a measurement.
{"formula": "Hf3Zr4Ti", "space_group": "Pmm2", "property": "relaxed structure and formation energy", "method": {"name": "r²SCAN", "program": "dft", "known_error": "On alloys and other crystals with few anions or none in our tests, it missed measured formation enthalpies by 0.05 eV per atom and volumes by 1.5% on average. Its competing phases and elements may have used any of our builds. Put on one zero, their energies agreed within 0.13 meV per atom in nine of ten, but about one magnetic run in fifty ended in another state."}, "notes": ["A learned potential took the relaxation's first steps, and DFT finished it. No distortion of lower symmetry was looked for, except any that an order of spins or orbitals brings, so the crystal may be unstable against one.", "The values with spin–orbit coupling rest on a further run, with no atom moved and the spins started along c. All the others leave it out.", "The hull is built from a list of measured and predicted phases of these elements, in the same method. Most of those were relaxed by a learned potential and then loosely by DFT, which in a few left the potential's cell as it was.", "In our tests the cohesive energies of 22 transition metals missed by 0.4 eV per atom on average, and a compound carries its elements' errors in proportion.", "The states at the Fermi level are averaged over about 0.1 eV.", "A label such as Hf1 counts that element's sites, in the structure's order.", "The formation energy is relative to hcp Hf, ω-Zr (lower in r²SCAN than its usual form) and ω-Ti (lower in r²SCAN than its usual form).", "Our list of phases has no other structure of this formula, so none was compared."], "caution": "Some of these results are doubtful; see the notes after them.", "values": {"formation_energy_eV_per_atom": 0.066, "energy_above_hull_meV_per_atom": 92, "cohesive_energy_eV_per_atom": 5.75, "band_gap_eV": 0.0, "states_at_fermi_level_per_eV_per_atom": 1.08, "unenhanced_sommerfeld_coefficient_mJ_per_K2_per_mol_of_atoms": 2.54, "density_g_per_cm3": 8.84, "volume_Å3_per_atom": 22.28, "magnetic_order": "ferromagnetic", "kind_of_order_is_decided_in_this_method": false, "net_moment_μB_per_formula_unit": 0.37, "formation_energy_with_spin_orbit_eV_per_atom": 0.065, "band_gap_with_spin_orbit_eV": 0.0, "states_at_fermi_level_with_spin_orbit_per_eV_per_atom": 1.09, "dimensions_of_bonding": 3, "is_polar": true, "nearest_neighbours_Å": {"Hf–Ti": 2.86, "Hf–Hf": 2.91, "Zr–Ti": 2.91, "Hf–Zr": 2.99}, "neighbours": {"Hf1 and Hf2": "4 Hf at 2.91 to 3.13 Å and 7 Zr at 2.99 to 3.29 Å", "Hf3": "2 Ti at 2.86 Å, 7 Zr (1 at 3.00, 2 at 3.14 and 4 at 3.18 Å) and 2 Hf at 3.13 Å", "Zr1": "3 Hf (1 at 2.99 and 2 at 3.14 Å), 6 Zr (2 at 3.13 and 4 at 3.35 Å) and 4 Ti at 3.17 Å", "Zr2": "5 Hf (1 at 3.02 and 4 at 3.18 Å), 6 Zr (2 at 3.13 and 4 at 3.38 Å) and 2 Ti at 3.17 Å", "Zr3": "7 Hf (1 at 3.00, 4 at 3.19 and 2 at 3.26 Å) and 6 Zr (2 at 3.13 and 4 at 3.38 Å)", "Zr4": "1 Ti at 2.91 Å, 6 Zr (2 at 3.13 and 4 at 3.35 Å) and 6 Hf (4 at 3.20 and 2 at 3.29 Å)", "Ti": "2 Hf at 2.86 Å, 7 Zr (1 at 2.91 and 6 at 3.17 Å) and 2 Ti at 3.13 Å"}, "lowest_mixture_of_other_formulas": [{"formula": "HfZr2", "space_group": "P6/mmm", "share_of_atoms": 0.75, "formation_energy_eV_per_atom": -0.03, "structure_is_from": "OQMD"}, {"formula": "HfTi2", "space_group": "P6/mmm", "share_of_atoms": 0.188, "formation_energy_eV_per_atom": -0.017, "structure_is_from": "OQMD"}, {"formula": "Hf", "share_of_atoms": 0.062}], "energy_above_that_mixture_meV_per_atom": 92}, "structure": {"cell": {"a": 3.135, "b": 4.911, "c": 11.576}, "sites": [["Hf", "1a", 0, 0, 0], ["Hf", "1b", 0, 0.5, 0.1346], ["Hf", "1c", 0.5, 0, 0.5065], ["Zr", "1a", 0, 0, 0.7415], ["Zr", "1b", 0, 0.5, 0.3955], ["Zr", "1c", 0.5, 0, 0.2473], ["Zr", "1d", 0.5, 0.5, 0.8851], ["Ti", "1d", 0.5, 0.5, 0.6332]], "relaxed_in": "r²SCAN", "before_relaxation": {"source": "a calculated one from the Alexandria database", "space_group": "Pmm2", "cell": {"a": 3.135, "b": 4.911, "c": 11.577}, "sites": [["Hf", "1a", 0, 0, 0], ["Hf", "1b", 0, 0.5, 0.1365], ["Hf", "1c", 0.5, 0, 0.5073], ["Zr", "1a", 0, 0, 0.742], ["Zr", "1b", 0, 0.5, 0.3976], ["Zr", "1c", 0.5, 0, 0.248], ["Zr", "1d", 0.5, 0.5, 0.8856], ["Ti", "1d", 0.5, 0.5, 0.635]]}}, "notes_on_the_results": {"notes": ["The magnetic order is undecided, since the lowest states are too close to rank with confidence. DFT often gives a metal weak moments that the real one lacks, so this one's may not be real."]}, "run_times": {"relaxation_and_ground_state": ["The learned potential PET-MAD, first guess at the structure, which DFT may not use (8 atoms): 14 s on 4 vCPUs (Intel Xeon).", "r²SCAN single point, 5 runs (8 atoms): from 19 s (231 k-points, light settings) to 58 s (192 k-points, spin-polarised, light settings) on 4 vCPUs, summing to 3.6 min.", "r²SCAN single point, 6 runs (spin-polarised): from 24 s (8 atoms, 462 k-points) to 94 s (16 atoms, 280 k-points) on 16 vCPUs (AMD EPYC), summing to 4.0 min.", "r²SCAN relaxation (8 atoms, 216 k-points, spin-polarised, 6 steps): 29 s on 16 vCPUs (AMD EPYC).", "r²SCAN single point, 6 runs (spin-polarised, light settings): from 47 s (16 atoms, 108 k-points) to 4.3 min (32 atoms, 48 k-points) on 16 vCPUs, summing to 13 min.", "r²SCAN single point with band energies (8 atoms, 560 k-points, bands at 227 k-points, spin-polarised): 36 s on 16 vCPUs (AMD EPYC).", "r²SCAN single point with density of states (8 atoms, 120 k-points, 960-point k-mesh for the density of states, spin-polarised): 24 s on 16 vCPUs (AMD EPYC).", "r²SCAN+SOC single point with density of states (8 atoms, 120 k-points, 960-point k-mesh for the density of states): 64 s on 16 vCPUs (AMD EPYC).", "Together these used 5.6 vCPU-hours."]}}